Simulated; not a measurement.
{"what": "Modifying a surface, as before an etch: added O, on bare Al(111)", "coverage": "1 O atom in the cell, which is 1.2 per nm², or 1/12 for each (1×1) cell of the unreconstructed face", "series": "The coverage changes, through 1, 3, 4, 6, 9, 12, 18 and 24 in the cell.", "method": "Plane-wave PAW DFT in our DFT code, with a smooth cutoff centred on 570 eV, a shifted 4×4 mesh, a dipole correction, and Gaussian smearing of 0.2 eV, extrapolated to zero. Slabs and gases were relaxed in r²SCAN+rVV10. RPBE and rev-vdW-DF2 are single points on the r²SCAN+rVV10 structures and lattice, and of those only rev-vdW-DF2 has dispersion. The cell keeps the untreated lattice, so a modified layer can be strained. Energies have no zero-point, thermal or spin–orbit terms, and none is a barrier. Each slab's energy had a search for lower electronic states, spin-polarised ones included. Each gas is the lowest of a few shapes, in each functional's own lowest spin, which needn't be the measured ground state.", "starting_surface": "Al₆₀, over 82.7 Å². The slab was cut from the bulk crystal, with 5 atomic layers. The lowest 2 are held at the bulk's places.", "search": "Basin hopping with short anneals, on the learned potentials PET-MAD-XS and PET-MAD-S (1.6), which have no spin, tried 6,406 structures, with the added atoms on the surface, in its bonds and beneath it. The lowest structures with other added elements were also tried here, first on a learned potential. The surface's own atoms could move, but none was added or lost. A structure didn't count if a molecule had come off, if two like added atoms had bonded, if one lay among the held atoms, or if it stood over 6 Å above the starting top. DFT calculated 3 of them and relaxed 2, with PET-MAD-S choosing the optimiser's steps. DFT ranked them without spin, apart from the few that had a search for lower states. The lowest in this cell needn't be the real surface's form, nor one that it can reach.", "known_errors": "This kind's check against measurements passed for structures, and missed for energies and levels. In r²SCAN+rVV10, 25 bond lengths of adatoms on metals, Si and Ge were off by a mean 1.3% (0.03 Å), and the commonest site was right in all 30 layers, though for I on Ni(100) the lowest structure was a rebuilt one, and not the measured overlayer. It overbound H, O, Cl and I on metals by a mean 12% of the bond to the free atom (0.41 eV in 14 cases, against a mark of 8%), and by 28% in the four with a halogen. On those 14, rev-vdW-DF2 erred by 12% and RPBE by 5%. They take the lowest calculated coverage, which can be below the measured one. In r²SCAN+rVV10, eight changes of a work function, ionisation energy or electron affinity were off by a mean 38% (0.51 eV, against a mark of 25%), and 11 of 12 measured signs were right. The largest error was 87% (2.6 eV), for O on diamond, where the search found a rebuilt layer that the real surface needn't have. Against nine measured enthalpies of reactions among main-group gases, the bare electronic energies were off by a mean 2% (0.16 eV) in r²SCAN+rVV10, 8% in RPBE, 5% in rev-vdW-DF2 and 2% in HSE06. Against four of tungsten's fluorides, which also lack spin–orbit coupling, r²SCAN+rVV10 overbound by a mean 7% (0.9 eV). Removal energies haven't been checked against measurements, and aren't etch rates. They can jump by several eV between coverages, with how well the hole heals. Of about 1,600 whose remaining atoms another calculation also reached, a fifth were over 10% lower with the rest in its lowest known form. RPBE's removal energies can be far below the others'. In one test each on Si, TiN and HfO₂, relaxing the slabs in RPBE at its own volume raised them by 1, 5 and 19% (up to 0.65 eV), which closed under a fifth of that difference. A second search, twice as hard and from another seed, ended over 0.05 eV a cell above or below the first in 3 of 78 plain overlayers, and in 33 of 76 rebuilt layers. Those 33 differed by a median 3% of the mean reaction energy (0.04 eV), and four by over 10%. On the same structures and one k-point, VASP differed from our DFT code by a mean 0.7% in both 173 reaction energies (0.01 eV) and 100 removal energies (0.03 eV).", "lowest_structure_in_r²SCAN+rVV10": "The added atoms lie on the surface, and break none of its back bonds.", "reaction_energies_eV (negative is downhill)": [{"reaction": "1/2 O₂(g) → O(surface)", "mean_from_the_starting_surface": {"r²SCAN+rVV10": -4.57, "RPBE": -3.85, "rev-vdW-DF2": -4.39}, "methods_on_its_sign": "they agree"}, {"reaction": "O(g) → O(surface)", "mean_from_the_starting_surface": {"r²SCAN+rVV10": -7.4, "RPBE": -6.75, "rev-vdW-DF2": -7.47}, "methods_on_its_sign": "they agree"}, {"reaction": "H₂O(g) → O(surface) + H₂(g)", "mean_from_the_starting_surface": {"r²SCAN+rVV10": -2.08, "RPBE": -1.49, "rev-vdW-DF2": -1.96}, "methods_on_its_sign": "they agree"}], "taking_off_an_atom": {"about": "The energy to take one atom of the surface into the gas, alone or with ligands from within 5 Å. PET-MAD-S ranked up to 12 unlike atoms that have enough within that reach, mostly with only their own and the nearest others, and DFT relaxed what the easiest of those left behind. That had no further search, so each value is an upper bound on its reaction's energy in this cell. A lone atom was taken from a modified site. Bonds and moves are net changes, since a like atom can drop into the hole. Only these products were tried.", "from_this_surface": [{"leaves_as": "Al(g)", "its_unpaired_electrons_in_r²SCAN+rVV10": 1, "energy_eV": {"r²SCAN+rVV10": 4.8, "RPBE": 3.99, "rev-vdW-DF2": 4.21}, "methods_on_the_sign": "they agree", "bonds_cut": {"Al–Al": 9, "Al–O": 1}, "atoms_tried": 1, "largest_move_of_the_rest_Å": 0.5}, {"leaves_as": "AlO(g)", "its_unpaired_electrons_in_r²SCAN+rVV10": 1, "energy_eV": {"r²SCAN+rVV10": 6.3, "RPBE": 5.09, "rev-vdW-DF2": 5.55}, "methods_on_the_sign": "they agree", "bonds_cut": {"Al–Al": 9, "Al–O": 3}, "its_ligands": "It had none of its 1 ligand, and took 1 from other atoms.", "atoms_tried": 3, "largest_move_of_the_rest_Å": 0.09}], "from_the_starting_surface": [{"leaves_as": "Al(g)", "its_unpaired_electrons_in_r²SCAN+rVV10": 1, "energy_eV": {"r²SCAN+rVV10": 4.39, "RPBE": 3.73, "rev-vdW-DF2": 3.83}, "methods_on_the_sign": "they agree", "bonds_cut": {"Al–Al": 9}, "atoms_tried": 1, "largest_move_of_the_rest_Å": 0.04}]}, "the_modified_layer": {"about": "All in r²SCAN+rVV10, as means over each group. For the surface's own atoms, two numbers are the values before and after the modification. Bonds are judged by distance. A back bond joins two of the starting surface's atoms, other than H and terminal groups, and counts as broken once it's 25% longer or another atom has gone into it. ICOHP (more negative for a stronger covalent bond, and not a bond energy) and the bond order ICOBI come from our DFT code's own, still provisional projection, and compare only between bonds of the same elements. Bader's charges are left out where their basins are in doubt. Löwdin's depend on the projection, and show only trends.", "added_atoms": [{"atoms": "1 O, bonded to 3 Al, in an fcc hollow", "height_over_those_Å": 0.75, "Bader_charge_e": -1.83, "Löwdin_charge_e": -0.8, "O–Al": {"length_Å": 1.84, "ICOHP_eV": -5.01, "ICOBI": 0.5}}], "lowest_and_highest_added_atom_over_the_starting_top_Å": [0.78, 0.78], "mean_distance_to_the_nearest_like_added_atom_Å": {"O": 9.77}, "the_surface's_atoms": [{"atoms": "3 Al, bonded to 1 O of the added atoms", "rise_Å": 0.03, "Bader_charge_e": [0.01, 0.71], "change_of_Löwdin_charge_e": 0.35, "back_bonds_an_atom": {"before": 9.0, "kept": 9.0}, "kept_back_bonds": {"to": "Al", "length_Å": [2.833, 2.861], "ICOHP_eV": [-1.97, -1.69], "ICOBI": [0.305, 0.244]}}], "broken_back_bonds_in_the_cell": 0}, "levels_eV": {"work_function_before_and_after": {"r²SCAN+rVV10": [4.19, 4.15], "RPBE": [4.02, 3.98], "rev-vdW-DF2": [4.24, 4.21]}, "its_change": {"r²SCAN+rVV10": -0.04, "RPBE": -0.04, "rev-vdW-DF2": -0.03}}, "other_structures": {"others_that_r²SCAN+rVV10_relaxed_to_within_0.01_to_0.2_eV_a_cell": 0, "some_with_other_sites_or_bonds (which needn't be the next lowest)": [{"r²SCAN+rVV10_energy_above_this_one_eV_a_cell": 0.35, "added_atoms": "1 O bonded to 3 Al. Broken bonds of the surface's own: 37. New ones: 37."}]}, "structure": {"about": "Relaxed in r²SCAN+rVV10, in Cartesian Å, and without its 36 deepest atoms.", "cell": [[9.77, 0.0, 0.0], [-4.885, 8.461, 0.0], [0.0, 0.0, 29.0]], "added": ["O 2.44 4.23 12.07"], "others": ["Al 1.61 5.69 11.33", "Al 4.12 4.24 11.33", "Al 1.60 2.77 11.32", "Al 1.64 0.01 11.30", "Al -0.82 1.42 11.30", "Al 6.50 5.65 11.30", "Al 1.65 8.45 11.30", "Al 6.50 2.81 11.30", "Al -0.82 7.03 11.30", "Al 4.10 7.10 11.25", "Al 4.10 1.36 11.24", "Al -0.87 4.23 11.24", "Al 3.26 5.65 8.96", "Al 0.80 4.23 8.95", "Al 3.26 2.81 8.95", "Al 0.81 7.05 8.94", "Al 5.70 4.23 8.94", "Al 5.71 1.40 8.93", "Al -1.64 5.64 8.93", "Al 8.13 2.81 8.93", "Al -1.64 8.45 8.93", "Al 8.14 0.01 8.93", "Al 0.81 1.40 8.93", "Al -4.06 7.05 8.93"]}, "run_times": ["r²SCAN+rVV10 relaxation of the starting surface in our DFT code, with other functionals' single points (60 atoms): 284 s on 16 vCPUs (AMD EPYC).", "r²SCAN+rVV10 relaxations of a gas in our DFT code, with other functionals' single points, 6 runs (1 to 3 atoms): 29 to 1,029 s each on 8 vCPUs (AMD EPYC).", "relaxations with the treatment undone, on the learned potential PET-MAD-S (1.6): 28 s on 32 vCPUs (AMD EPYC).", "r²SCAN+rVV10 relaxations of the surfaces that products leave behind, in our DFT code, with other functionals' single points, 2 runs (59 to 60 atoms): 225 to 530 s each on 32 vCPUs (AMD EPYC, Intel Xeon).", "basin hopping on the learned potentials PET-MAD-XS and PET-MAD-S (1.6), 2 runs (61 atoms): 446 to 702 s each on 16 vCPUs (AMD EPYC, Intel Xeon).", "r²SCAN+rVV10 relaxations of a coverage's candidates in our DFT code, with other functionals' single points (61 atoms): 473 s on 32 vCPUs (AMD EPYC).", "relaxations with a learned potential, and not DFT (61 atoms): 1 s on one shared H100."]}